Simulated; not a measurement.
{"formula": "TiTaMo", "space_group": "Cmcm", "property": "optical response and colour of a metal", "method": {"name": "r²SCAN", "program": "dft", "known_error": "In our tests on 21 metals, its reflectance near 633 nm missed the measured one by 4 percentage points in the median, but by 19 to 28 in copper, TiN and AuAl₂, and in an earlier test by 38 in VN."}, "notes": ["The spectrum is that of independent particles, without local fields or spin–orbit coupling. The free electrons' damping isn't calculated, but taken as 0.1 eV. The transitions between bands are smeared by 0.1 eV, and their lifetimes, which would smooth peaks and dips, are left out.", "A reflectance is a flat surface's at normal incidence, and the colour is that of its mirror reflection in daylight. They and ε are means over polarisations. The film is free-standing and has that mean ε, and the sunlight is AM1.5G. The sphere is far smaller than the wavelength, and a value for a range is a mean over photon energy. The dip is the lowest clear local minimum from 390 to 750 nm, and its place is only rough.", "The lowest plasmon is taken as the first energy at which ε₁ rises through zero with an ε₂ under 2, or under 5 if that zero is sharp. The strongest peak of energy loss can lie far higher. Over 8 eV ε₁ often grazes zero, so the plasmon can be many eV wide, and another zero could have counted. Its energy hasn't been tested against measurement."], "caution": "The crystal's structure or ground state is in some doubt; see the notes after the results.", "structure": {"cell": {"a": 3.225, "b": 13.643, "c": 4.562}, "sites": [["Ti", "4c", 0, 0.2366, 0.25], ["Ta", "4c", 0, 0.9191, 0.25], ["Mo", "4c", 0, 0.5843, 0.25]], "relaxed_in": "r²SCAN", "starting_structure": "a calculated one from the Alexandria database"}, "values": {"unscreened_plasma_energy_of_free_electrons_eV": 5.08, "least_unscreened_plasma_energy_over_polarisations_eV": 3.78, "polarisation_of_plasmon_and_onset": "along a", "lowest_plasmon_eV": 14.42, "interband_onset_eV": null, "reflectance_percent": {"450 nm": 51, "550 nm": 55, "633 nm": 62, "650 nm": 63}, "permittivity_at_633_nm": {"ε1": -6.4, "ε2": 24}, "dip_in_reflectance": {"wavelength_nm": 390, "reflectance_percent": 48}, "interband_ε2": {"0.5 eV": 87, "0.75 eV": 61, "1 eV": 50, "1.25 eV": 30, "1.5 eV": 30, "2 eV": 22, "3 eV": 17, "5 eV": 16}, "plasmonic_quality_−ε1/ε2_at_633_nm": 0.27, "colour_CIELAB": {"L*": 79, "a*": 4, "b*": 4, "C*": 6}, "sunlight_absorbed_by_an_opaque_piece_percent": 36, "daylight_through_a_10_nm_film_percent": 22, "width_of_hyperbolic_range_eV": 0.0, "absorption_of_a_small_sphere_in_water_um2_per_um3": {"400 to 700 nm": 13, "700 to 1350 nm": 4.1}, "mean_interband_ε2_from_800_to_2500_nm": 48}, "ground_state": {"method": "r²SCAN", "program": "dft", "energy_above_hull_meV_per_atom": 28, "magnetic_order": "none"}, "notes_on_the_results": {"notes": ["The free electrons' plasma energy is 5.08 eV (5.7 along a, 3.8 along b and 5.5 along c). The plasmon is given for light polarised along a, where the crystal conducts best. That polarisation's ε₁ first rises through zero at 2.38 eV, but with an ε₂ of 18 that is too damped to count as a plasmon. The lowest zero that is sharp, or has little loss, is the plasmon at 14.42 eV.", "Up to 8 eV, the mean ε₂ of the transitions between bands has a local peak of 22 at 4.2 eV. For light polarised along a, the ε₂ of the transitions between bands is already over 1 at 0.3 eV, the lowest energy that is looked at, so no onset is given. A clear window, in which it stays under 1 just above the plasmon, is looked for only where the plasmon lies under 5 eV.", "At 633 nm, depending on the polarisation, it reflects 60% along a, 61% along b and 65% along c, a contrast of 5 points.", "The absorption of a small sphere of it in water has no strong, clear peak between 0.5 and 5 eV, but rises to 30 μm² per μm³ by 5 eV. The sphere's plasmon needs ε₁ near −3.5 and a small ε₂.", "From 2.32 eV to 2.66 eV, ε₁ is negative for one polarisation and positive for another, and that is the widest of several such stretches. But to count as hyperbolic it has to be larger in size than ε₂ in both, and no such range is 0.05 eV wide. Within that stretch it comes nearest at 2.52 eV, where ε is 0.71 + 18i along a, 1.5 + 20i along b and −0.68 + 18i along c.", "The remaining notes are on the crystal's structure and ground state.", "Another structure of this formula, one from OQMD in space group C2/m, lies 21 meV per atom below the crystal."]}, "run_times": {"this_property": ["r²SCAN single point with independent-particle optics (6 atoms, 560 k-points, 280-point k-mesh for the optics, 102 bands, k·p interpolation between the k-points): 1.8 min on 4 vCPUs (Intel Xeon)."]}}